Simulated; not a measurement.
{"formula": "Sm3ReO7", "space_group": "Amm2", "property": "phonon spectrum", "method": {"name": "harmonic phonons by finite displacements in r²SCAN", "program": "Our DFT code for the forces and phonopy 4.13 for the interpolation, with our own scripts for the force constants and sums", "known_error": "In our tests of r²SCAN on magnetic insulators, mostly with a U, the highest optical frequency at Γ, without any longitudinal shift, was typically 1% from the measured one and at worst 35% (17 crystals), and the entropy, which lacks the spins' part, up to 22% too low (4)."}, "notes": ["The force constants are from frozen waves at 6 distinct wavevectors, on a superlattice that is at least 13 Å across.", "The LO–TO splitting is from Born charges and ε∞ found by perturbation theory in our DFT code with PBEsol+U, on the crystal as relaxed in PBEsol+U, with a U of 2.5 eV on Re, so the longitudinal modes and the highest frequency are less sure than the rest.", "The sums over the modes are given whether or not the crystal survives to each temperature, and leave out anharmonicity, thermal expansion and the spins' part.", "The sums also lack the part of the 4f electrons that are held in the core.", "An instability between the calculated wavevectors could be missed, as could a weak one to a uniform strain.", "The Debye temperature is that of a Debye spectrum with the same mean frequency, and can lie far from the usual one, which rests on the sound waves.", "The dispersion's lines are in the reciprocal axes of the conventional cell, and run from Γ up to the wave that doubles the primitive cell. A point with * is interpolated, which is least sure for the lowest branches, and can make a real mode imaginary. At ζ = 0 the longitudinal modes have their shift for that direction.", "Wavevectors q are in the reciprocal axes of the conventional cell. After ≡ comes the shortest equivalent one.", "Our tests of these vibrations against measurement had no crystal with a partly filled 4f shell in the core.", "The values leave out spin–orbit coupling.", "The remaining notes are on the crystal's structure and ground state.", "Sm is calculated as trivalent, with its 4f electrons held in the core, so their moment and levels are left out. Its PAW file is pslibrary's, regenerated with an added f projector that was set by agreement with VASP.", "Sm's empty 4f level may really lie below the conduction band, and narrow the gap.", "r²SCAN can choose the wrong magnetic order, or give one to a crystal that really has none."], "caution": "The crystal's structure or ground state is in some doubt; see the notes after the results.", "values": {"has_imaginary_modes": false, "highest_frequency_cm-1": 789, "optical_frequencies_at_gamma_cm-1": [72, 75, 84, 85, 89, 96, 107, 108, 128, 128, 133, 138, 138, 146, 146, 156, 168, 173, 179, 184, 189, 214, 230, 250, 256, 262, 268, 276, 282, 293, 305, 310, 322, 331, 334, 337, 341, 368, 369, 375, 378, 381, 390, 401, 409, 423, 429, 456, 473, 474, 478, 495, 507, 509, 547, 567, 571, 626, 632, 678, 692, 756, 789], "frequencies_at_zone_boundary_cm-1": {"q = (0, 1/2, 1/2)": [29, 40, 60, 67, 72, 75, 81, 97, 107, 109, 114, 121, 127, 130, 131, 141, 149, 152, 157, 165, 178, 179, 186, 202, 215, 217, 238, 252, 258, 279, 289, 290, 307, 313, 315, 322, 328, 333, 348, 352, 358, 364, 378, 379, 390, 400, 406, 414, 433, 443, 458, 473, 486, 490, 500, 520, 551, 552, 578, 621, 635, 636, 685, 707, 760, 787], "q = (1/2, 1/2, 1/2)": [37, 37, 68, 77, 81, 89, 94, 96, 103, 105, 117, 119, 128, 133, 140, 146, 155, 161, 170, 174, 174, 175, 182, 185, 194, 198, 244, 256, 279, 281, 284, 287, 302, 305, 309, 313, 330, 336, 353, 355, 360, 368, 376, 380, 394, 396, 412, 415, 432, 432, 459, 471, 481, 495, 509, 513, 539, 566, 580, 595, 661, 675, 687, 690, 765, 768], "q = (1/2, 0, 1) ≡ (1/2, 1, 0)": [53, 79, 83, 83, 88, 91, 92, 99, 101, 108, 110, 119, 126, 131, 136, 143, 143, 143, 159, 160, 175, 180, 182, 184, 201, 204, 244, 265, 271, 274, 286, 291, 294, 303, 310, 322, 327, 333, 348, 351, 364, 374, 377, 385, 404, 410, 411, 419, 426, 431, 436, 464, 483, 511, 515, 517, 552, 552, 596, 623, 656, 681, 681, 682, 762, 768], "q = (0, 0, 1) ≡ (0, 1, 0)": [55, 78, 80, 84, 88, 88, 91, 96, 97, 108, 113, 116, 120, 121, 124, 141, 141, 148, 152, 154, 168, 175, 183, 201, 216, 223, 236, 251, 263, 275, 284, 287, 298, 298, 314, 316, 343, 344, 352, 353, 354, 373, 374, 392, 394, 398, 409, 416, 429, 432, 442, 468, 492, 497, 513, 538, 557, 557, 566, 623, 634, 652, 678, 714, 756, 785], "q = (1/2, 0, 0)": [55, 55, 60, 70, 82, 92, 95, 97, 99, 112, 113, 117, 127, 133, 140, 141, 144, 149, 152, 158, 177, 178, 182, 188, 202, 220, 243, 269, 271, 274, 296, 298, 298, 305, 312, 320, 330, 339, 350, 352, 357, 362, 377, 379, 385, 399, 405, 425, 433, 438, 450, 455, 472, 499, 511, 519, 527, 548, 556, 557, 654, 660, 696, 707, 766, 771]}, "dispersion_cm-1": {"(ζ, 0, 0)": {"ζ = 0": [0, 0, 0, 72, 75, 85, 85, 89, 96, 108, 108, 128, 128, 133, 138, 139, 146, 152, 156, 168, 173, 179, 184, 189, 214, 230, 250, 256, 268, 276, 277, 293, 305, 310, 320, 322, 331, 335, 337, 341, 368, 369, 378, 381, 390, 398, 409, 423, 429, 439, 456, 474, 474, 478, 495, 507, 540, 547, 567, 571, 626, 678, 688, 700, 755, 789], "ζ = 1/4*": [29, 36, 62, 69, 77, 84, 90, 92, 99, 105, 115, 123, 126, 132, 134, 142, 145, 155, 159, 161, 170, 178, 185, 192, 205, 226, 246, 260, 272, 275, 287, 293, 297, 309, 323, 323, 335, 335, 339, 345, 357, 366, 378, 381, 394, 394, 408, 424, 428, 445, 449, 459, 473, 497, 501, 509, 539, 545, 563, 563, 637, 672, 692, 704, 756, 784], "ζ = 1/2": [55, 55, 60, 70, 82, 92, 95, 97, 99, 112, 113, 117, 127, 133, 140, 141, 144, 149, 152, 158, 177, 178, 182, 188, 202, 220, 243, 269, 271, 274, 296, 298, 298, 305, 312, 320, 330, 339, 350, 352, 357, 362, 377, 379, 385, 399, 405, 425, 433, 438, 450, 455, 472, 499, 511, 519, 527, 548, 556, 557, 654, 660, 696, 707, 766, 771]}, "(0, ζ, 0)": {"ζ = 0": [0, 0, 0, 72, 79, 85, 85, 89, 96, 107, 121, 128, 129, 133, 138, 138, 146, 147, 156, 168, 173, 182, 184, 199, 214, 231, 250, 257, 262, 268, 276, 282, 305, 307, 322, 331, 334, 337, 341, 346, 368, 375, 377, 381, 389, 401, 409, 423, 429, 446, 456, 473, 478, 495, 499, 509, 521, 547, 567, 616, 626, 632, 692, 724, 755, 789], "ζ = 1/2*": [47, 48, 72, 74, 84, 87, 92, 94, 105, 106, 108, 118, 129, 130, 134, 135, 136, 140, 151, 158, 161, 191, 192, 206, 214, 218, 245, 251, 268, 274, 276, 287, 301, 313, 317, 330, 334, 339, 341, 351, 360, 367, 378, 387, 394, 394, 407, 422, 426, 444, 446, 474, 483, 497, 505, 531, 531, 554, 567, 621, 632, 637, 686, 720, 757, 787], "ζ = 1": [55, 78, 80, 84, 88, 88, 91, 96, 97, 108, 113, 116, 120, 121, 124, 141, 141, 148, 152, 154, 168, 175, 183, 201, 216, 223, 236, 251, 263, 275, 284, 287, 298, 298, 314, 316, 343, 344, 352, 353, 354, 373, 374, 392, 394, 398, 409, 416, 429, 432, 442, 468, 492, 497, 513, 538, 557, 557, 566, 623, 634, 652, 678, 714, 756, 785]}, "(0, 0, ζ)": {"ζ = 0": [0, 0, 0, 72, 75, 85, 85, 89, 96, 107, 108, 128, 128, 133, 138, 138, 147, 156, 168, 173, 179, 180, 186, 189, 219, 230, 251, 256, 262, 268, 282, 291, 293, 305, 310, 322, 331, 334, 341, 355, 368, 369, 375, 378, 386, 390, 401, 423, 428, 456, 473, 474, 475, 495, 507, 509, 510, 552, 571, 626, 632, 652, 678, 692, 765, 789], "ζ = 1/2*": [23, 47, 53, 55, 70, 73, 93, 99, 106, 108, 111, 121, 128, 131, 132, 142, 144, 154, 156, 170, 177, 180, 188, 205, 210, 218, 246, 246, 257, 279, 282, 290, 296, 306, 317, 327, 338, 340, 346, 350, 361, 368, 376, 381, 399, 399, 405, 410, 426, 445, 459, 474, 482, 482, 502, 530, 549, 561, 563, 625, 633, 652, 685, 696, 759, 787], "ζ = 1": [55, 78, 80, 84, 88, 88, 91, 96, 97, 108, 113, 116, 120, 121, 124, 141, 141, 148, 152, 154, 168, 175, 183, 201, 216, 223, 236, 251, 263, 275, 284, 287, 298, 298, 314, 316, 343, 344, 352, 353, 354, 373, 374, 392, 394, 398, 409, 416, 429, 432, 442, 468, 492, 497, 513, 538, 557, 557, 566, 623, 634, 652, 678, 714, 756, 785]}}, "density_of_states": {"bin_width_cm-1": 40, "percent_of_modes": [1, 6, 11, 11, 8, 3, 6, 8, 8, 8, 6, 4, 5, 3, 2, 2, 2, 3, 1, 2]}, "mean_frequency_cm-1": 318, "mean_frequency_by_element_cm-1": {"Sm": 138, "Re": 189, "O": 413}, "debye_temperature_of_the_mean_frequency_K": 609, "widest_gap_cm-1": 29, "branch_groups": [{"branches": 64, "range_cm-1": [0, 724], "kinetic_energy_percent": {"O": 63, "Sm": 28}}, {"branches": 2, "range_cm-1": [753, 789], "kinetic_energy_percent": {"O": 99}}], "zero_point_energy_meV_per_atom": 59.1, "vibrational_free_energy_meV_per_atom": {"50 K": 59, "100 K": 57, "200 K": 45, "298 K": 26, "600 K": -72, "1000 K": -257}, "vibrational_entropy_J_per_K_mol_atoms": {"50 K": 2.1, "100 K": 6.5, "200 K": 15.4, "298 K": 22.7, "600 K": 38.1, "1000 K": 50.3}, "isochoric_heat_capacity_J_per_K_mol_atoms": {"50 K": 4.0, "100 K": 9.3, "200 K": 16.4, "298 K": 20.0, "600 K": 23.4, "1000 K": 24.4}, "isochoric_specific_heat_at_298_K_J_per_g_K": 0.293, "mean_on_site_force_constant_N_per_m": {"Sm": 213, "Re": 577, "O": 187}, "rms_displacement_along_one_axis_at_298_K_Å": {"Sm": 0.073, "Re": 0.06, "O": 0.095}, "rms_displacement_along_one_axis_at_0_K_Å": {"Sm": 0.032, "Re": 0.026, "O": 0.058}, "rms_displacement_by_axis_at_298_K_Å": {"Sm": {"a": 0.067, "b": 0.067, "c": 0.085}, "Re": {"a": 0.049, "b": 0.057, "c": 0.072}, "O": {"a": 0.079, "b": 0.09, "c": 0.114}}}, "structure": {"cell": {"a": 7.507, "b": 10.676, "c": 7.527}, "sites": [["Sm", "4c", 0.2469, 0, 0], ["Sm", "4d", 0, 0.2209, 0.3373], ["Sm", "4e", 0.5, 0.2257, 0.7416], ["Re", "4c", 0.2523, 0, 0.541], ["O", "2a", 0, 0, 0.4603], ["O", "2b", 0.5, 0, 0.6361], ["O", "4d", 0, 0.1341, 0.0625], ["O", "4e", 0.5, 0.1314, 0.0186], ["O", "8f", 0.2126, 0.1245, 0.7367], ["O", "8f", 0.2918, 0.1324, 0.377]], "relaxed_in": "r²SCAN", "starting_structure": "a calculated one from the Materials Project"}, "ground_state": {"method": "r²SCAN", "program": "our DFT code", "energy_above_hull_meV_per_atom": 29, "magnetic_order_without_4f_moments": "antiferromagnetic"}, "notes_on_the_results": {"notes": ["The optical frequencies at Γ are without the shift of the longitudinal modes, which takes none above the highest.", "The zone's boundary is listed only where a wave doubles the cell. The softest mode there has 60% of its kinetic energy on Sm, 23% on O and 17% on Re, and moves the atoms mostly along c. O moves furthest.", "The forces are those of its calculated antiferromagnetic order at 0 K.", "The remaining notes are on the crystal's structure and ground state.", "The crystal's relaxation began in space group Cmcm with 22 atoms in the primitive cell, and didn't keep that symmetry.", "Without a U, the gap in r²SCAN of a compound with moments on an open d shell can be several times too narrow.", "The ground state leaves out spin–orbit coupling, which is strong on Re, and can change or remove the moments, and with them the order and any gap."]}, "run_times": {"this_property": ["Our DFT code, r²SCAN single point, 168 runs (spin-polarised): from 59 s (22 atoms, 256 k-points) to 6.0 min (44 atoms, 128 k-points) on 16 vCPUs, summing to 8.7 h.", "Our DFT code, PBEsol+U single point, 4 runs (spin-polarised): from 34 s (22 atoms, 128 k-points) to 82 s (44 atoms, 64 k-points) on 16 vCPUs (AMD EPYC), summing to 3.3 min.", "Our DFT code, PBEsol+U search for the lowest filling of the orbitals (44 atoms, 9 k-points, spin-polarised, light settings): 1.8 min on 16 vCPUs (AMD EPYC).", "Our DFT code, PBEsol+U relaxation (44 atoms, 30 k-points, spin-polarised, 8 steps): 8.4 min on 16 vCPUs (AMD EPYC).", "Our DFT code, PBEsol+U single point with band energies, 2 runs (22 atoms, 128 k-points, spin-polarised): 27 s (bands at 10 k-points) and 46 s (bands at 114 k-points) on 16 vCPUs (AMD EPYC).", "Our DFT code, PBEsol+U DFPT permittivity and Born charges with their ground state (22 atoms, 72 k-points, 288-point k-mesh for the field's response in a reduced basis, spin-polarised): 7.7 min on 16 vCPUs (AMD EPYC).", "phonopy, phonon spectrum and thermal properties from given force constants (22 atoms): 9 s on 4 vCPUs (Intel Xeon).", "phonopy, phonon density of states from given force constants (22 atoms): 4 s on 4 vCPUs (Intel Xeon).", "phonopy, phonon dispersion from given force constants (22 atoms): 2 s on 4 vCPUs (Intel Xeon).", "Together these used 145 vCPU-hours."]}}